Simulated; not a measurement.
{"formula": "Be5Te3Se2", "space_group": "I-4m2", "property": "second-order optical susceptibility", "method": {"name": "r²SCAN perturbation theory to third order, for the electrons at low frequency with the ions held", "program": "The DFT code, with our own scripts for the figures over directions", "known_error": "In our tests on 17 crystals with gaps over 1.5 eV in r²SCAN, a main entry was typically 15% from the one measured with infrared light and at worst 3 times it, in NaNO₂, and small entries were far rougher."}, "notes": ["The response has local fields but no excitons, and keeps r²SCAN's own gap, which is about 2.4 eV on its k-mesh, though a mesh can miss the band edges.", "d is half of χ⁽²⁾, in Voigt's notation with x, y and z along a, b and c. Symmetry, and Kleinman's at low frequency, gives the entries that aren't listed, and all change sign in the inverted crystal.", "A powder's d is Kurtz and Perry's root mean square over orientations, which ignores phase matching. The largest d is a size, without its sign.", "The values leave out spin–orbit coupling.", "The remaining notes are on the crystal's structure and ground state.", "The gap in r²SCAN is typically 20 to 30% too narrow, by our tests.", "With spin–orbit coupling a gap in r²SCAN is usually too narrow, so it needn't be nearer the real one than the gap without."], "values": {"powder_d_pm_per_V": 4.5, "largest_d_with_pump_and_harmonic_polarised_alike_pm_per_V": 6.15, "light_polarised_for_that_d": "at θ = 55° from z and φ = 0° from x", "d_pm_per_V": {"d31": -5.33}, "refractive_indices_for_light_polarised": {"across c": 2.536, "along c": 2.53}, "miller_ratio_pm_per_V": 0.028}, "structure": {"cell": {"a": 3.871, "c": 27.197}, "sites": [["Be", "2a", 0, 0, 0], ["Be", "4e", 0, 0, 0.1968], ["Be", "4e", 0, 0, 0.4098], ["Te", "2c", 0, 0.5, 0.25], ["Te", "4f", 0, 0.5, 0.6437], ["Se", "4f", 0, 0.5, 0.0451]], "relaxed_in": "r²SCAN", "starting_structure": "a calculated one, made by putting other elements into a structure from the Materials Project or the Crystallography Open Database and relaxing it with the learned potential PET-OMat"}, "ground_state": {"method": "r²SCAN", "program": "dft", "energy_above_hull_meV_per_atom": 34, "magnetic_order": "none"}, "notes_on_the_results": {"notes": ["Miller's ratio is the powder's d over the cube of the mean linear susceptibility. The run bounds its own numerical error at 0.01 pm/V in an entry of d."]}, "run_times": {"this_property": ["r²SCAN DFPT Raman tensors and χ⁽²⁾ with their ground state (10 atoms, 49 k-points, 200-point k-mesh for the density and further k-points of its own for the field's response): 1.7 min on 16 vCPUs (AMD EPYC)."]}}